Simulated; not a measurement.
{"material": "amorphous Ho₀.₉Si₀.₁O₁.₅₅ on GaN", "family": "amorphous insulators on GaN and silicon carbide", "design": {"channel": "GaN", "host": "Ho", "guest": "Si", "share": 0.1, "nitrogen": 0}, "what": "one periodic stack of amorphous Ho₀.₉Si₀.₁O₁.₅₅ and GaN(0001), with two interfaces", "formula": "Ga120Ho36H18N120O71Si4", "method": "Quenched from the melt with the learned potential PET-MAD, and partly relaxed in r²SCAN (our DFT code) with the channel's inner planes held. The barriers use this stack's line-up, HSE06 edges for the channel, and dielectric-dependent PBE0 edges for the vibrating glass. The channel is two mirrored halves, whose backs are capped with hydrogen and face each other across a gap.", "check_against_measurements": {"summary": "Barriers for holes were compared with 18 photoemission values from three groups, mostly of simple oxides on GaN. A change of insulator within one group's values was 0.63 eV off, against 1.03 eV for predicting no change, but among the metal oxides alone it was hardly better than predicting no change. Barriers for electrons failed the same check (1.6 eV off, no better than no change), and oxynitrides, the interface's own dipole and the other properties are unchecked.", "properties": {"barrier for holes": {"bar": "missed, with an error in a change of 0.63 eV, where 0.5 was allowed and predicting no change gives 1.03", "least_change_taken_as_resolved": "0.65 eV"}}, "failed": {"barrier for electrons": "an error in a change of 1.63 eV, against a bar of 0.50 and 1.60 for predicting no change"}}, "known_limit": "Against 12 measured cases on GaN and SiC, ten of this method's conduction edges were within about 0.8 eV, as often high as low. MgO's was about 3 eV too low, and that of an oxide of Al and Ti 1.5 eV too high. So a change in the barrier for electrons between insulators was no better than predicting none. Where our DFT code holds a lanthanide's 4f shell in the core, it uses pslibrary's PAW files with an added f projector. That projector was set by agreement with VASP, so a repeat in VASP isn't wholly independent.", "caveats": ["The learned potential treated Ho as Y. DFT has Ho with its 4f shell in the core, so the edges leave out any 4f levels.", "By our own rule, a cell is partly crystallised if its cations' strongest Bragg peak is over half a perfect crystal's. Glassy ones have 0.15 to 0.4 of it, and some lie between.", "The hybrid's gaps of these glasses can miss those of real films by about 2 eV either way. Silica's is 9.9 eV against a measured 8.9 (Afanas'ev and Stesmans, 2000), and MgO's barriers on GaN are 2.3 eV for holes and 0.1 for electrons, against a measured 1.2 and 2.8 (Supardan and colleagues, 2019)."], "quench_ps": 13.8, "partly_crystallised": false, "strongest_bragg_peak_of_the_cations": 0.341, "barriers_ev": {"electrons": 1.746, "holes": 0.931}, "r2scan_gap_at_one_k_point_ev": 2.017, "largest_force_left_ev_angstrom": 0.072, "structure_from_learned_potential": {"lattice_angstrom": [[9.567, 5.524, 0.0], [-9.567, 5.524, 0.0], [0.0, 0.0, 45.87]], "sites_fractional": [["Ga", 0.0005, 0.4949, 0.6127], ["Ga", 0.1592, 0.8303, 0.613], ["Ga", 0.9957, 0.9969, 0.612], ["Ga", 0.1684, 0.3266, 0.6128], ["Ga", 0.3267, 0.6745, 0.6103], ["Ga", 0.3375, 0.1615, 0.6129], ["Ga", 0.4947, 0.4978, 0.6118], ["Ga", 0.6567, 0.8295, 0.6106], ["Ga", 0.5029, 0.0006, 0.6076], ["Ga", 0.6647, 0.3324, 0.6112], ["Ga", 0.8269, 0.6638, 0.6126], ["Ga", 0.8306, 0.1666, 0.6137], ["N", 0.1567, 0.6644, 0.5971], ["N", 0.3298, 0.9929, 0.5975], ["N", 0.168, 0.1604, 0.598], ["N", 0.3281, 0.5018, 0.5987], ["N", 0.4966, 0.8324, 0.5952], ["N", 0.4982, 0.332, 0.5979], ["N", 0.6626, 0.6638, 0.5975], ["N", 0.8287, 0.9998, 0.5989], ["N", 0.6702, 0.1705, 0.5965], ["N", 0.8331, 0.4988, 0.5991], ["N", 0.9935, 0.8297, 0.598], ["N", 0.9997, 0.3281, 0.599], ["Ga", 0.1651, 0.6666, 0.555], ["Ga", 0.3318, 0.9988, 0.5551], ["Ga", 0.1671, 0.1658, 0.5556], ["Ga", 0.3325, 0.5001, 0.5557], ["Ga", 0.4997, 0.8328, 0.5537], ["Ga", 0.4995, 0.3329, 0.5553], ["Ga", 0.6664, 0.6661, 0.5552], ["Ga", 0.833, 0.0006, 0.5557], ["Ga", 0.6683, 0.168, 0.5545], ["Ga", 0.8339, 0.5003, 0.5558], ["Ga", 0.9993, 0.8327, 0.5555], ["Ga", 0.0, 0.3325, 0.5559], ["N", 0.0, 0.5, 0.5411], ["N", 0.1667, 0.8333, 0.5411], ["N", 0.0, 0.0, 0.5411], ["N", 0.1667, 0.3333, 0.5411], ["N", 0.3333, 0.6667, 0.5411], ["N", 0.3333, 0.1667, 0.5411], ["N", 0.5, 0.5, 0.5411], ["N", 0.6667, 0.8333, 0.5411], ["N", 0.5, 0.0, 0.5411], ["N", 0.6667, 0.3333, 0.5411], ["N", 0.8333, 0.6667, 0.5411], ["N", 0.8333, 0.1667, 0.5411], ["Ga", 0.0, 0.5, 0.4984], ["Ga", 0.1667, 0.8333, 0.4984], ["Ga", 0.0, 0.0, 0.4984], ["Ga", 0.1667, 0.3333, 0.4984], ["Ga", 0.3333, 0.6667, 0.4984], ["Ga", 0.3333, 0.1667, 0.4984], ["Ga", 0.5, 0.5, 0.4984], ["Ga", 0.6667, 0.8333, 0.4984], ["Ga", 0.5, 0.0, 0.4984], ["Ga", 0.6667, 0.3333, 0.4984], ["Ga", 0.8333, 0.6667, 0.4984], ["Ga", 0.8333, 0.1667, 0.4984], ["N", 0.1667, 0.6667, 0.4845], ["N", 0.3333, 1.0, 0.4845], ["N", 0.1667, 0.1667, 0.4845], ["N", 0.3333, 0.5, 0.4845], ["N", 0.5, 0.8333, 0.4845], ["N", 0.5, 0.3333, 0.4845], ["N", 0.6667, 0.6667, 0.4845], ["N", 0.8333, 1.0, 0.4845], ["N", 0.6667, 0.1667, 0.4845], ["N", 0.8333, 0.5, 0.4845], ["N", 0.0, 0.8333, 0.4845], ["N", 1.0, 0.3333, 0.4845], ["Ga", 0.1667, 0.6667, 0.4418], ["Ga", 0.3333, 1.0, 0.4418], ["Ga", 0.1667, 0.1667, 0.4418], ["Ga", 0.3333, 0.5, 0.4418], ["Ga", 0.5, 0.8333, 0.4418], ["Ga", 0.5, 0.3333, 0.4418], ["Ga", 0.6667, 0.6667, 0.4418], ["Ga", 0.8333, 1.0, 0.4418], ["Ga", 0.6667, 0.1667, 0.4418], ["Ga", 0.8333, 0.5, 0.4418], ["Ga", 0.0, 0.8333, 0.4418], ["Ga", 1.0, 0.3333, 0.4418], ["N", 0.0, 0.5, 0.4279], ["N", 0.1667, 0.8333, 0.4279], ["N", 0.0, 0.0, 0.4279], ["N", 0.1667, 0.3333, 0.4279], ["N", 0.3333, 0.6667, 0.4279], ["N", 0.3333, 0.1667, 0.4279], ["N", 0.5, 0.5, 0.4279], ["N", 0.6667, 0.8333, 0.4279], ["N", 0.5, 0.0, 0.4279], ["N", 0.6667, 0.3333, 0.4279], ["N", 0.8333, 0.6667, 0.4279], ["N", 0.8333, 0.1667, 0.4279], ["Ga", 0.0, 0.5, 0.3852], ["Ga", 0.1667, 0.8333, 0.3852], ["Ga", 0.0, 0.0, 0.3852], ["Ga", 0.1667, 0.3333, 0.3852], ["Ga", 0.3333, 0.6667, 0.3852], ["Ga", 0.3333, 0.1667, 0.3852], ["Ga", 0.5, 0.5, 0.3852], ["Ga", 0.6667, 0.8333, 0.3852], ["Ga", 0.5, 0.0, 0.3852], ["Ga", 0.6667, 0.3333, 0.3852], ["Ga", 0.8333, 0.6667, 0.3852], ["Ga", 0.8333, 0.1667, 0.3852], ["N", 0.1667, 0.6667, 0.3712], ["N", 0.3333, 1.0, 0.3712], ["N", 0.1667, 0.1667, 0.3712], ["N", 0.3333, 0.5, 0.3712], ["N", 0.5, 0.8333, 0.3712], ["N", 0.5, 0.3333, 0.3712], ["N", 0.6667, 0.6667, 0.3712], ["N", 0.8333, 1.0, 0.3712], ["N", 0.6667, 0.1667, 0.3712], ["N", 0.8333, 0.5, 0.3712], ["N", 0.0, 0.8333, 0.3712], ["N", 1.0, 0.3333, 0.3712], ["H", 0.3333, 1.0, 0.349], ["H", 0.1667, 0.1667, 0.349], ["H", 0.3333, 0.5, 0.349], ["H", 0.5, 0.8333, 0.349], ["H", 0.6667, 0.6667, 0.349], ["H", 0.6667, 0.1667, 0.349], ["H", 0.8333, 0.5, 0.349], ["H", 0.0, 0.8333, 0.349], ["H", 1.0, 0.3333, 0.349], ["Ga", 0.9986, 0.5048, 0.0002], ["Ga", 0.1652, 0.8366, 0.0105], ["Ga", 0.0086, 0.9981, 0.9988], ["Ga", 0.1743, 0.3306, 0.0013], ["Ga", 0.3272, 0.6609, 0.0003], ["Ga", 0.3361, 0.1639, 0.999], ["Ga", 0.5021, 0.515, 0.9956], ["Ga", 0.6813, 0.8406, 0.999], ["Ga", 0.491, 0.9889, 0.999], ["Ga", 0.664, 0.3308, 0.007], ["Ga", 0.8305, 0.6624, 0.998], ["Ga", 0.8473, 0.1778, 0.9978], ["N", 0.1665, 0.6688, 0.0157], ["N", 0.3358, 0.0011, 0.0163], ["N", 0.1715, 0.1631, 0.0147], ["N", 0.336, 0.5012, 0.0145], ["N", 0.5032, 0.8286, 0.0128], ["N", 0.5, 0.3404, 0.0118], ["N", 0.6701, 0.6697, 0.0135], ["N", 0.8451, 0.0097, 0.013], ["N", 0.6648, 0.1611, 0.0118], ["N", 0.8305, 0.4976, 0.0148], ["N", 0.9932, 0.8263, 0.0156], ["N", 0.0097, 0.343, 0.0144], ["Ga", 0.1671, 0.6647, 0.0581], ["Ga", 0.336, 0.0026, 0.0583], ["Ga", 0.1667, 0.1657, 0.0566], ["Ga", 0.3343, 0.5001, 0.0565], ["Ga", 0.5009, 0.8319, 0.0558], ["Ga", 0.498, 0.3354, 0.0562], ["Ga", 0.6664, 0.6667, 0.0557], ["Ga", 0.8351, 0.0014, 0.0558], ["Ga", 0.667, 0.1641, 0.0564], ["Ga", 0.8347, 0.5019, 0.0574], ["Ga", 0.9962, 0.8326, 0.0579], ["Ga", 0.0015, 0.3343, 0.0564], ["N", 0.0, 0.5, 0.0706], ["N", 0.1667, 0.8333, 0.0706], ["N", 0.0, 0.0, 0.0706], ["N", 0.1667, 0.3333, 0.0706], ["N", 0.3333, 0.6667, 0.0706], ["N", 0.3333, 0.1667, 0.0706], ["N", 0.5, 0.5, 0.0706], ["N", 0.6667, 0.8333, 0.0706], ["N", 0.5, 0.0, 0.0706], ["N", 0.6667, 0.3333, 0.0706], ["N", 0.8333, 0.6667, 0.0706], ["N", 0.8333, 0.1667, 0.0706], ["Ga", 0.0, 0.5, 0.1132], ["Ga", 0.1667, 0.8333, 0.1132], ["Ga", 0.0, 0.0, 0.1132], ["Ga", 0.1667, 0.3333, 0.1132], ["Ga", 0.3333, 0.6667, 0.1132], ["Ga", 0.3333, 0.1667, 0.1132], ["Ga", 0.5, 0.5, 0.1132], ["Ga", 0.6667, 0.8333, 0.1132], ["Ga", 0.5, 0.0, 0.1132], ["Ga", 0.6667, 0.3333, 0.1132], ["Ga", 0.8333, 0.6667, 0.1132], ["Ga", 0.8333, 0.1667, 0.1132], ["N", 0.1667, 0.6667, 0.1272], ["N", 0.3333, 1.0, 0.1272], ["N", 0.1667, 0.1667, 0.1272], ["N", 0.3333, 0.5, 0.1272], ["N", 0.5, 0.8333, 0.1272], ["N", 0.5, 0.3333, 0.1272], ["N", 0.6667, 0.6667, 0.1272], ["N", 0.8333, 1.0, 0.1272], ["N", 0.6667, 0.1667, 0.1272], ["N", 0.8333, 0.5, 0.1272], ["N", 0.0, 0.8333, 0.1272], ["N", 1.0, 0.3333, 0.1272], ["Ga", 0.1667, 0.6667, 0.1699], ["Ga", 0.3333, 1.0, 0.1699], ["Ga", 0.1667, 0.1667, 0.1699], ["Ga", 0.3333, 0.5, 0.1699], ["Ga", 0.5, 0.8333, 0.1699], ["Ga", 0.5, 0.3333, 0.1699], ["Ga", 0.6667, 0.6667, 0.1699], ["Ga", 0.8333, 1.0, 0.1699], ["Ga", 0.6667, 0.1667, 0.1699], ["Ga", 0.8333, 0.5, 0.1699], ["Ga", 0.0, 0.8333, 0.1699], ["Ga", 1.0, 0.3333, 0.1699], ["N", 0.0, 0.5, 0.1838], ["N", 0.1667, 0.8333, 0.1838], ["N", 0.0, 0.0, 0.1838], ["N", 0.1667, 0.3333, 0.1838], ["N", 0.3333, 0.6667, 0.1838], ["N", 0.3333, 0.1667, 0.1838], ["N", 0.5, 0.5, 0.1838], ["N", 0.6667, 0.8333, 0.1838], ["N", 0.5, 0.0, 0.1838], ["N", 0.6667, 0.3333, 0.1838], ["N", 0.8333, 0.6667, 0.1838], ["N", 0.8333, 0.1667, 0.1838], ["Ga", 0.0, 0.5, 0.2265], ["Ga", 0.1667, 0.8333, 0.2265], ["Ga", 0.0, 0.0, 0.2265], ["Ga", 0.1667, 0.3333, 0.2265], ["Ga", 0.3333, 0.6667, 0.2265], ["Ga", 0.3333, 0.1667, 0.2265], ["Ga", 0.5, 0.5, 0.2265], ["Ga", 0.6667, 0.8333, 0.2265], ["Ga", 0.5, 0.0, 0.2265], ["Ga", 0.6667, 0.3333, 0.2265], ["Ga", 0.8333, 0.6667, 0.2265], ["Ga", 0.8333, 0.1667, 0.2265], ["N", 0.1667, 0.6667, 0.2404], ["N", 0.3333, 1.0, 0.2404], ["N", 0.1667, 0.1667, 0.2404], ["N", 0.3333, 0.5, 0.2404], ["N", 0.5, 0.8333, 0.2404], ["N", 0.5, 0.3333, 0.2404], ["N", 0.6667, 0.6667, 0.2404], ["N", 0.8333, 1.0, 0.2404], ["N", 0.6667, 0.1667, 0.2404], ["N", 0.8333, 0.5, 0.2404], ["N", 0.0, 0.8333, 0.2404], ["N", 1.0, 0.3333, 0.2404], ["H", 0.3333, 1.0, 0.2627], ["H", 0.1667, 0.1667, 0.2627], ["H", 0.3333, 0.5, 0.2627], ["H", 0.5, 0.8333, 0.2627], ["H", 0.6667, 0.6667, 0.2627], ["H", 0.6667, 0.1667, 0.2627], ["H", 0.8333, 0.5, 0.2627], ["H", 0.0, 0.8333, 0.2627], ["H", 1.0, 0.3333, 0.2627], ["O", 0.974, 0.929, 0.7668], ["O", 0.2782, 0.0188, 0.8333], ["Ho", 0.3891, 0.2045, 0.8643], ["Ho", 0.2692, 0.6638, 0.7411], ["O", 0.1691, 0.7247, 0.7821], ["Ho", 0.7552, 0.2923, 0.8608], ["O", 0.499, 0.5671, 0.9577], ["Ho", 0.1227, 0.3767, 0.8027], ["O", 0.9803, 0.9821, 0.6524], ["O", 0.2756, 0.7708, 0.851], ["O", 0.6808, 0.7397, 0.7624], ["Ho", 0.6112, 0.8409, 0.7304], ["O", 0.4598, 0.8273, 0.7682], ["O", 0.6241, 0.81, 0.6498], ["O", 0.5419, 0.0286, 0.6472], ["O", 0.7647, 0.3179, 0.9114], ["O", 0.3532, 0.137, 0.6521], ["O", 0.318, 0.523, 0.8285], ["O", 0.355, 0.1382, 0.9608], ["Ho", 0.462, 0.1391, 0.7345], ["O", 0.7904, 0.819, 0.8103], ["O", 0.2829, 0.6444, 0.9607], ["O", 0.0377, 0.1626, 0.825], ["O", 0.7122, 0.8695, 0.9592], ["O", 0.4371, 0.2785, 0.9123], ["Ho", 0.1756, 0.1044, 0.6751], ["O", 0.1324, 0.3478, 0.8995], ["Ho", 0.2989, 0.373, 0.7354], ["Ho", 0.8689, 0.8426, 0.9297], ["Ho", 0.1529, 0.8674, 0.8712], ["O", 0.847, 0.9107, 0.8668], ["O", 0.0441, 0.4574, 0.8391], ["O", 0.02, 0.7797, 0.9131], ["Ho", 0.7881, 0.8277, 0.6745], ["O", 0.8041, 0.0983, 0.7774], ["O", 0.3521, 0.2993, 0.8205], ["O", 0.8121, 0.653, 0.6538], ["Ho", 0.8089, 0.1352, 0.9194], ["Ho", 0.1126, 0.8446, 0.7494], ["O", 0.5502, 0.8714, 0.8287], ["O", 0.3145, 0.5293, 0.7692], ["Si", 0.8299, 0.7827, 0.7783], ["Ho", 0.7874, 0.0125, 0.8279], ["O", 0.4192, 0.8006, 0.7067], ["Ho", 0.9835, 0.6372, 0.6762], ["Ho", 0.1964, 0.1571, 0.9339], ["O", 0.8141, 0.9623, 0.7125], ["O", 0.9936, 0.7622, 0.8395], ["Ho", 0.5025, 0.5027, 0.9125], ["Ho", 0.4824, 0.893, 0.8741], ["Ho", 0.0268, 0.1368, 0.8739], ["Ho", 0.1017, 0.4301, 0.9408], ["Ho", 0.1885, 0.7734, 0.9393], ["Si", 0.4149, 0.453, 0.8354], ["Ho", 0.18, 0.099, 0.8012], ["Ho", 0.4246, 0.6348, 0.6735], ["Ho", 0.8707, 0.4484, 0.7403], ["O", 0.1644, 0.2911, 0.652], ["Ho", 0.7781, 0.6938, 0.8526], ["O", 0.6002, 0.6663, 0.7022], ["Ho", 0.9709, 0.5864, 0.8158], ["O", 0.3238, 0.915, 0.9062], ["O", 0.2511, 0.5033, 0.7065], ["O", 0.7884, 0.4912, 0.8453], ["O", 0.5703, 0.5698, 0.8263], ["O", 0.4574, 0.3208, 0.7201], ["O", 0.1525, 0.2376, 0.7697], ["O", 0.7976, 0.5083, 0.7043], ["O", 0.1429, 0.8318, 0.6539], ["O", 0.6714, 0.2448, 0.7612], ["O", 0.7222, 0.6244, 0.9016], ["Ho", 0.6042, 0.4505, 0.683], ["O", 0.188, 0.0821, 0.8858], ["O", 0.8112, 0.1853, 0.6561], ["O", 0.964, 0.0687, 0.9197], ["O", 0.1257, 0.2074, 0.7096], ["O", 0.4825, 0.4905, 0.6517], ["O", 0.8185, 0.651, 0.9589], ["O", 0.2544, 0.9821, 0.7113], ["O", 0.1964, 0.3191, 0.962], ["O", 0.4333, 0.6818, 0.8983], ["O", 0.0144, 0.4888, 0.6534], ["O", 0.4041, 0.4194, 0.8696], ["Si", 0.7676, 0.222, 0.7851], ["O", 0.7078, 0.1804, 0.8178], ["Ho", 0.9554, 0.1243, 0.7417], ["Ho", 0.513, 0.6983, 0.7973], ["O", 0.0526, 0.9661, 0.9621], ["O", 0.0025, 0.5497, 0.9616], ["O", 0.9423, 0.3117, 0.7248], ["O", 0.1052, 0.5913, 0.9086], ["O", 0.5348, 0.1309, 0.8733], ["Ho", 0.3531, 0.9135, 0.6741], ["Ho", 0.4928, 0.1156, 0.9254], ["Ho", 0.0451, 0.3403, 0.6819], ["O", 0.8293, 0.1462, 0.87], ["O", 0.4354, 0.9368, 0.9614], ["O", 0.9176, 0.3781, 0.7853], ["O", 0.8816, 0.6667, 0.7751], ["O", 0.073, 0.6568, 0.7229], ["Ho", 0.8676, 0.5467, 0.9226], ["O", 0.5902, 0.1343, 0.6973], ["Si", 0.6576, 0.1691, 0.6646], ["O", 0.2999, 0.0219, 0.772], ["Ho", 0.2117, 0.5489, 0.872], ["Ho", 0.4997, 0.7815, 0.9417], ["Ho", 0.3496, 0.8906, 0.806], ["O", 0.5984, 0.9784, 0.9155], ["O", 0.3258, 0.7252, 0.6485], ["O", 0.6606, 0.3123, 0.6526], ["O", 0.887, 0.2434, 0.9607]]}, "structure_after_r2scan": {"lattice_angstrom": [[9.567, 5.524, 0.0], [-9.567, 5.524, 0.0], [0.0, 0.0, 45.87]], "sites_fractional": [["Ga", 0.0012, 0.4962, 0.6129], ["Ga", 0.1601, 0.8306, 0.6131], ["Ga", 0.9967, 0.9977, 0.6122], ["Ga", 0.1677, 0.3268, 0.6129], ["Ga", 0.3279, 0.6752, 0.6106], ["Ga", 0.3368, 0.1617, 0.6129], ["Ga", 0.4953, 0.4988, 0.6124], ["Ga", 0.6584, 0.8307, 0.6107], ["Ga", 0.5029, 0.0009, 0.6079], ["Ga", 0.6645, 0.3334, 0.6113], ["Ga", 0.8279, 0.6649, 0.613], ["Ga", 0.8301, 0.1677, 0.6139], ["N", 0.158, 0.665, 0.5972], ["N", 0.3303, 0.9935, 0.5976], ["N", 0.1679, 0.1612, 0.5981], ["N", 0.3287, 0.5023, 0.599], ["N", 0.498, 0.8336, 0.5955], ["N", 0.4982, 0.3329, 0.5981], ["N", 0.6635, 0.6645, 0.5977], ["N", 0.8298, 0.0013, 0.5991], ["N", 0.6699, 0.1713, 0.5967], ["N", 0.8336, 0.4997, 0.5993], ["N", 0.9945, 0.8304, 0.5982], ["N", 0.9995, 0.3291, 0.5991], ["Ga", 0.1652, 0.6668, 0.5552], ["Ga", 0.3319, 0.9988, 0.5552], ["Ga", 0.1671, 0.1658, 0.5556], ["Ga", 0.3325, 0.5002, 0.5559], ["Ga", 0.4998, 0.833, 0.554], ["Ga", 0.4995, 0.3332, 0.5555], ["Ga", 0.6665, 0.6661, 0.5554], ["Ga", 0.8332, 0.0009, 0.5559], ["Ga", 0.6682, 0.168, 0.5546], ["Ga", 0.834, 0.5006, 0.5559], ["Ga", 0.9993, 0.8328, 0.5557], ["Ga", 1.0, 0.3326, 0.556], ["N", 0.0, 0.5, 0.5411], ["N", 0.1667, 0.8333, 0.5411], ["N", 0.0, 0.0, 0.5411], ["N", 0.1667, 0.3333, 0.5411], ["N", 0.3333, 0.6667, 0.5411], ["N", 0.3333, 0.1667, 0.5411], ["N", 0.5, 0.5, 0.5411], ["N", 0.6667, 0.8333, 0.5411], ["N", 0.5, 0.0, 0.5411], ["N", 0.6667, 0.3333, 0.5411], ["N", 0.8333, 0.6667, 0.5411], ["N", 0.8333, 0.1667, 0.5411], ["Ga", 0.0, 0.5, 0.4984], ["Ga", 0.1667, 0.8333, 0.4984], ["Ga", 0.0, 0.0, 0.4984], ["Ga", 0.1667, 0.3333, 0.4984], ["Ga", 0.3333, 0.6667, 0.4984], ["Ga", 0.3333, 0.1667, 0.4984], ["Ga", 0.5, 0.5, 0.4984], ["Ga", 0.6667, 0.8333, 0.4984], ["Ga", 0.5, 0.0, 0.4984], ["Ga", 0.6667, 0.3333, 0.4984], ["Ga", 0.8333, 0.6667, 0.4984], ["Ga", 0.8333, 0.1667, 0.4984], ["N", 0.1667, 0.6667, 0.4845], ["N", 0.3333, 1.0, 0.4845], ["N", 0.1667, 0.1667, 0.4845], ["N", 0.3333, 0.5, 0.4845], ["N", 0.5, 0.8333, 0.4845], ["N", 0.5, 0.3333, 0.4845], ["N", 0.6667, 0.6667, 0.4845], ["N", 0.8333, 1.0, 0.4845], ["N", 0.6667, 0.1667, 0.4845], ["N", 0.8333, 0.5, 0.4845], ["N", 0.0, 0.8333, 0.4845], ["N", 1.0, 0.3333, 0.4845], ["Ga", 0.1667, 0.6667, 0.4418], ["Ga", 0.3333, 1.0, 0.4418], ["Ga", 0.1667, 0.1667, 0.4418], ["Ga", 0.3333, 0.5, 0.4418], ["Ga", 0.5, 0.8333, 0.4418], ["Ga", 0.5, 0.3333, 0.4418], ["Ga", 0.6667, 0.6667, 0.4418], ["Ga", 0.8333, 1.0, 0.4418], ["Ga", 0.6667, 0.1667, 0.4418], ["Ga", 0.8333, 0.5, 0.4418], ["Ga", 0.0, 0.8333, 0.4418], ["Ga", 1.0, 0.3333, 0.4418], ["N", 0.0, 0.5, 0.4279], ["N", 0.1667, 0.8333, 0.4279], ["N", 0.0, 0.0, 0.4279], ["N", 0.1667, 0.3333, 0.4279], ["N", 0.3333, 0.6667, 0.4279], ["N", 0.3333, 0.1667, 0.4279], ["N", 0.5, 0.5, 0.4279], ["N", 0.6667, 0.8333, 0.4279], ["N", 0.5, 0.0, 0.4279], ["N", 0.6667, 0.3333, 0.4279], ["N", 0.8333, 0.6667, 0.4279], ["N", 0.8333, 0.1667, 0.4279], ["Ga", 0.0, 0.5, 0.3852], ["Ga", 0.1667, 0.8333, 0.3852], ["Ga", 0.0, 0.0, 0.3852], ["Ga", 0.1667, 0.3333, 0.3852], ["Ga", 0.3333, 0.6667, 0.3852], ["Ga", 0.3333, 0.1667, 0.3852], ["Ga", 0.5, 0.5, 0.3852], ["Ga", 0.6667, 0.8333, 0.3852], ["Ga", 0.5, 0.0, 0.3852], ["Ga", 0.6667, 0.3333, 0.3852], ["Ga", 0.8333, 0.6667, 0.3852], ["Ga", 0.8333, 0.1667, 0.3852], ["N", 0.1667, 0.6667, 0.3712], ["N", 0.3333, 1.0, 0.3712], ["N", 0.1667, 0.1667, 0.3712], ["N", 0.3333, 0.5, 0.3712], ["N", 0.5, 0.8333, 0.3712], ["N", 0.5, 0.3333, 0.3712], ["N", 0.6667, 0.6667, 0.3712], ["N", 0.8333, 1.0, 0.3712], ["N", 0.6667, 0.1667, 0.3712], ["N", 0.8333, 0.5, 0.3712], ["N", 0.0, 0.8333, 0.3712], ["N", 1.0, 0.3333, 0.3712], ["H", 0.3333, 1.0, 0.349], ["H", 0.1667, 0.1667, 0.349], ["H", 0.3333, 0.5, 0.349], ["H", 0.5, 0.8333, 0.349], ["H", 0.6667, 0.6667, 0.349], ["H", 0.6667, 0.1667, 0.349], ["H", 0.8333, 0.5, 0.349], ["H", 0.0, 0.8333, 0.349], ["H", 1.0, 0.3333, 0.349], ["Ga", 0.9987, 0.5054, 0.9991], ["Ga", 0.1659, 0.8376, 0.0095], ["Ga", 0.0085, 0.999, 0.9982], ["Ga", 0.1739, 0.3313, 0.0005], ["Ga", 0.3266, 0.6603, 0.9992], ["Ga", 0.3361, 0.1641, 0.9985], ["Ga", 0.5025, 0.5162, 0.9951], ["Ga", 0.6818, 0.841, 0.998], ["Ga", 0.4898, 0.9879, 0.9984], ["Ga", 0.6647, 0.3318, 0.0063], ["Ga", 0.8308, 0.6638, 0.9972], ["Ga", 0.8473, 0.1786, 0.9971], ["N", 0.1668, 0.6694, 0.0149], ["N", 0.3364, 0.0018, 0.0159], ["N", 0.1716, 0.1641, 0.0143], ["N", 0.3358, 0.5015, 0.014], ["N", 0.503, 0.8281, 0.0122], ["N", 0.5003, 0.3407, 0.0116], ["N", 0.6707, 0.6706, 0.0132], ["N", 0.8448, 0.0101, 0.0125], ["N", 0.6648, 0.1613, 0.0113], ["N", 0.8315, 0.499, 0.0142], ["N", 0.9942, 0.8279, 0.0151], ["N", 0.0095, 0.3435, 0.0138], ["Ga", 0.1671, 0.6649, 0.0575], ["Ga", 0.3359, 0.0026, 0.058], ["Ga", 0.1667, 0.166, 0.0563], ["Ga", 0.3341, 0.5001, 0.056], ["Ga", 0.5009, 0.8317, 0.0553], ["Ga", 0.4979, 0.3355, 0.0559], ["Ga", 0.6665, 0.6669, 0.0554], ["Ga", 0.8351, 0.0015, 0.0554], ["Ga", 0.6669, 0.164, 0.0561], ["Ga", 0.8349, 0.5021, 0.0569], ["Ga", 0.9962, 0.8327, 0.0574], ["Ga", 0.0017, 0.3346, 0.056], ["N", 0.0, 0.5, 0.0706], ["N", 0.1667, 0.8333, 0.0706], ["N", 0.0, 0.0, 0.0706], ["N", 0.1667, 0.3333, 0.0706], ["N", 0.3333, 0.6667, 0.0706], ["N", 0.3333, 0.1667, 0.0706], ["N", 0.5, 0.5, 0.0706], ["N", 0.6667, 0.8333, 0.0706], ["N", 0.5, 0.0, 0.0706], ["N", 0.6667, 0.3333, 0.0706], ["N", 0.8333, 0.6667, 0.0706], ["N", 0.8333, 0.1667, 0.0706], ["Ga", 0.0, 0.5, 0.1132], ["Ga", 0.1667, 0.8333, 0.1132], ["Ga", 0.0, 0.0, 0.1132], ["Ga", 0.1667, 0.3333, 0.1132], ["Ga", 0.3333, 0.6667, 0.1132], ["Ga", 0.3333, 0.1667, 0.1132], ["Ga", 0.5, 0.5, 0.1132], ["Ga", 0.6667, 0.8333, 0.1132], ["Ga", 0.5, 0.0, 0.1132], ["Ga", 0.6667, 0.3333, 0.1132], ["Ga", 0.8333, 0.6667, 0.1132], ["Ga", 0.8333, 0.1667, 0.1132], ["N", 0.1667, 0.6667, 0.1272], ["N", 0.3333, 1.0, 0.1272], ["N", 0.1667, 0.1667, 0.1272], ["N", 0.3333, 0.5, 0.1272], ["N", 0.5, 0.8333, 0.1272], ["N", 0.5, 0.3333, 0.1272], ["N", 0.6667, 0.6667, 0.1272], ["N", 0.8333, 1.0, 0.1272], ["N", 0.6667, 0.1667, 0.1272], ["N", 0.8333, 0.5, 0.1272], ["N", 0.0, 0.8333, 0.1272], ["N", 1.0, 0.3333, 0.1272], ["Ga", 0.1667, 0.6667, 0.1699], ["Ga", 0.3333, 1.0, 0.1699], ["Ga", 0.1667, 0.1667, 0.1699], ["Ga", 0.3333, 0.5, 0.1699], ["Ga", 0.5, 0.8333, 0.1699], ["Ga", 0.5, 0.3333, 0.1699], ["Ga", 0.6667, 0.6667, 0.1699], ["Ga", 0.8333, 1.0, 0.1699], ["Ga", 0.6667, 0.1667, 0.1699], ["Ga", 0.8333, 0.5, 0.1699], ["Ga", 0.0, 0.8333, 0.1699], ["Ga", 1.0, 0.3333, 0.1699], ["N", 0.0, 0.5, 0.1838], ["N", 0.1667, 0.8333, 0.1838], ["N", 0.0, 0.0, 0.1838], ["N", 0.1667, 0.3333, 0.1838], ["N", 0.3333, 0.6667, 0.1838], ["N", 0.3333, 0.1667, 0.1838], ["N", 0.5, 0.5, 0.1838], ["N", 0.6667, 0.8333, 0.1838], ["N", 0.5, 0.0, 0.1838], ["N", 0.6667, 0.3333, 0.1838], ["N", 0.8333, 0.6667, 0.1838], ["N", 0.8333, 0.1667, 0.1838], ["Ga", 0.0, 0.5, 0.2265], ["Ga", 0.1667, 0.8333, 0.2265], ["Ga", 0.0, 0.0, 0.2265], ["Ga", 0.1667, 0.3333, 0.2265], ["Ga", 0.3333, 0.6667, 0.2265], ["Ga", 0.3333, 0.1667, 0.2265], ["Ga", 0.5, 0.5, 0.2265], ["Ga", 0.6667, 0.8333, 0.2265], ["Ga", 0.5, 0.0, 0.2265], ["Ga", 0.6667, 0.3333, 0.2265], ["Ga", 0.8333, 0.6667, 0.2265], ["Ga", 0.8333, 0.1667, 0.2265], ["N", 0.1667, 0.6667, 0.2404], ["N", 0.3333, 1.0, 0.2404], ["N", 0.1667, 0.1667, 0.2404], ["N", 0.3333, 0.5, 0.2404], ["N", 0.5, 0.8333, 0.2404], ["N", 0.5, 0.3333, 0.2404], ["N", 0.6667, 0.6667, 0.2404], ["N", 0.8333, 1.0, 0.2404], ["N", 0.6667, 0.1667, 0.2404], ["N", 0.8333, 0.5, 0.2404], ["N", 0.0, 0.8333, 0.2404], ["N", 1.0, 0.3333, 0.2404], ["H", 0.3333, 1.0, 0.2627], ["H", 0.1667, 0.1667, 0.2627], ["H", 0.3333, 0.5, 0.2627], ["H", 0.5, 0.8333, 0.2627], ["H", 0.6667, 0.6667, 0.2627], ["H", 0.6667, 0.1667, 0.2627], ["H", 0.8333, 0.5, 0.2627], ["H", 0.0, 0.8333, 0.2627], ["H", 1.0, 0.3333, 0.2627], ["O", 0.9792, 0.9353, 0.7658], ["O", 0.2776, 0.0223, 0.8331], ["Ho", 0.3906, 0.2076, 0.8643], ["Ho", 0.274, 0.6712, 0.7411], ["O", 0.1748, 0.7334, 0.7819], ["Ho", 0.7536, 0.2937, 0.861], ["O", 0.5008, 0.5678, 0.957], ["Ho", 0.1286, 0.3819, 0.8031], ["O", 0.9837, 0.9832, 0.6526], ["O", 0.2818, 0.7792, 0.8505], ["O", 0.6853, 0.75, 0.7634], ["Ho", 0.6165, 0.8458, 0.7306], ["O", 0.4618, 0.8326, 0.7674], ["O", 0.6301, 0.8137, 0.6501], ["O", 0.5381, 0.0314, 0.6476], ["O", 0.784, 0.3286, 0.9099], ["O", 0.3476, 0.1365, 0.6521], ["O", 0.3264, 0.5235, 0.829], ["O", 0.3509, 0.1365, 0.9602], ["Ho", 0.4632, 0.1449, 0.7348], ["O", 0.8047, 0.8317, 0.8109], ["O", 0.2835, 0.6414, 0.9594], ["O", 0.0426, 0.1691, 0.8249], ["O", 0.7111, 0.8674, 0.9581], ["O", 0.4368, 0.2796, 0.9121], ["Ho", 0.1753, 0.1109, 0.6756], ["O", 0.1468, 0.3561, 0.8977], ["Ho", 0.3005, 0.3783, 0.7356], ["Ho", 0.8722, 0.8462, 0.9285], ["Ho", 0.156, 0.8725, 0.8706], ["O", 0.8524, 0.9132, 0.8671], ["O", 0.0552, 0.4694, 0.8382], ["O", 0.0249, 0.7836, 0.9128], ["Ho", 0.7923, 0.8319, 0.675], ["O", 0.8076, 0.1024, 0.7772], ["O", 0.3577, 0.3013, 0.8197], ["O", 0.8154, 0.6569, 0.6543], ["Ho", 0.8071, 0.1372, 0.9185], ["Ho", 0.117, 0.8495, 0.75], ["O", 0.5549, 0.8758, 0.8283], ["O", 0.3162, 0.536, 0.7692], ["Si", 0.836, 0.7911, 0.7787], ["Ho", 0.7911, 0.0176, 0.8277], ["O", 0.4237, 0.804, 0.7066], ["Ho", 0.9844, 0.6386, 0.6768], ["Ho", 0.1956, 0.1604, 0.9334], ["O", 0.8185, 0.9675, 0.7125], ["O", 0.994, 0.7603, 0.8403], ["Ho", 0.5089, 0.5039, 0.9119], ["Ho", 0.4857, 0.8961, 0.8734], ["Ho", 0.0279, 0.1385, 0.8735], ["Ho", 0.1002, 0.4293, 0.939], ["Ho", 0.19, 0.7701, 0.9382], ["Si", 0.4298, 0.4582, 0.8335], ["Ho", 0.183, 0.1052, 0.801], ["Ho", 0.4314, 0.6422, 0.6743], ["Ho", 0.876, 0.4533, 0.7406], ["O", 0.162, 0.2908, 0.6522], ["Ho", 0.7803, 0.6954, 0.8518], ["O", 0.6066, 0.6734, 0.7028], ["Ho", 0.9721, 0.5881, 0.8157], ["O", 0.3236, 0.9138, 0.9053], ["O", 0.256, 0.5093, 0.7063], ["O", 0.7906, 0.492, 0.8444], ["O", 0.5801, 0.5749, 0.8215], ["O", 0.456, 0.3239, 0.7197], ["O", 0.1561, 0.2439, 0.7695], ["O", 0.7992, 0.5066, 0.7043], ["O", 0.1444, 0.8283, 0.6539], ["O", 0.6759, 0.2499, 0.761], ["O", 0.7279, 0.6271, 0.901], ["Ho", 0.6059, 0.4539, 0.684], ["O", 0.1902, 0.0856, 0.8856], ["O", 0.8087, 0.1887, 0.6558], ["O", 0.9654, 0.0751, 0.9191], ["O", 0.1287, 0.217, 0.7098], ["O", 0.4864, 0.4963, 0.6522], ["O", 0.8221, 0.6552, 0.958], ["O", 0.2581, 0.9848, 0.7117], ["O", 0.1924, 0.32, 0.9611], ["O", 0.4391, 0.6882, 0.8972], ["O", 0.0161, 0.4926, 0.6537], ["O", 0.4419, 0.4326, 0.8675], ["Si", 0.772, 0.2269, 0.7851], ["O", 0.7128, 0.1852, 0.8179], ["Ho", 0.9586, 0.131, 0.7417], ["Ho", 0.5122, 0.704, 0.7968], ["O", 0.0498, 0.9705, 0.9611], ["O", 0.0048, 0.5505, 0.9604], ["O", 0.9459, 0.3173, 0.7247], ["O", 0.1107, 0.5954, 0.9075], ["O", 0.5355, 0.1337, 0.8735], ["Ho", 0.352, 0.9146, 0.6748], ["Ho", 0.4823, 0.1071, 0.9251], ["Ho", 0.0538, 0.3508, 0.6827], ["O", 0.8308, 0.1482, 0.8694], ["O", 0.4294, 0.932, 0.9609], ["O", 0.9231, 0.3821, 0.7852], ["O", 0.8868, 0.6744, 0.7754], ["O", 0.0757, 0.6605, 0.723], ["Ho", 0.8735, 0.554, 0.9216], ["O", 0.589, 0.1389, 0.6976], ["Si", 0.6557, 0.1724, 0.6649], ["O", 0.3028, 0.0272, 0.772], ["Ho", 0.2179, 0.5563, 0.8712], ["Ho", 0.5002, 0.7817, 0.9408], ["Ho", 0.3515, 0.8971, 0.8058], ["O", 0.5968, 0.9817, 0.9155], ["O", 0.3317, 0.7285, 0.6487], ["O", 0.6574, 0.3152, 0.6528], ["O", 0.8871, 0.2433, 0.9598]]}, "definitions": "The barrier for holes is the channel's valence edge less the insulator's, and that for electrons is the insulator's conduction edge less the channel's. By our own rule, the glass's valence edge passes over one filled level for every 20 anions, which in oxides usually puts it 0.2 to 0.7 eV under the highest, and with nitrogen can put it further. Its conduction edge passes over up to as many empty levels that are spread over fewer than ten atoms.", "run_times": ["r²SCAN and HSE06 on the channel's crystal in our DFT code (4 atoms): 11 s on 16 vCPUs (Intel Xeon).", "melt, quench and vibrations of the glass with PET-MAD, 6 runs (102 atoms): 1,659 to 2,259 s each on 4 vCPUs (AMD EPYC).", "r²SCAN relaxation of the glass in our DFT code, 6 runs (102 atoms): 188 to 782 s each on 16 vCPUs (AMD EPYC, Intel Xeon).", "levels of the glass in our DFT code, once with HSE06 and twice with dielectric-dependent PBE0, 6 runs (102 atoms): 270 to 829 s each on 16 vCPUs (AMD EPYC, Intel Xeon).", "melt and quench of the insulator on the channel with PET-MAD, 10 runs (279 atoms): 706 to 2,506 s each on 16 vCPUs (AMD EPYC, Intel Xeon).", "r²SCAN relaxation of the stack in our DFT code, 10 runs (369 atoms): 533 to 1,353 s each on 16 vCPUs (AMD EPYC, Intel Xeon)."]}